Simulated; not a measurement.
{"formula": "K2NaSbF6", "space_group": "P2_1/c", "property": "spin–orbit splittings at the band edges", "method": {"name": "r²SCAN with spin–orbit coupling", "program": "dft", "known_error": "In our tests on 11 semiconductors with no atom heavier than tellurium, r²SCAN's split-off energies were typically 5% under the measured ones (in Carrier and Wei, arXiv:cond-mat/0403409), while its gaps are usually too narrow, and its spin splittings have had only one test against measurement (Sakano et al., arXiv:1205.3005)."}, "notes": ["The bands, and so the gap, were made self-consistent with spin–orbit coupling, with no atom moved.", "The crystal has an inversion, which with time reversal keeps every level twofold, so no band's spins are split.", "Coordinates of k are in the reciprocal axes of the conventional cell.", "The remaining notes are on the crystal's structure and ground state.", "The gap of a halide in r²SCAN is typically 25 to 35% too narrow, by our tests.", "With spin–orbit coupling a gap in r²SCAN is usually too narrow, so it needn't be nearer the real one than the gap without."], "values": {"r²SCAN_gap_without_the_coupling_eV": 4.57, "r²SCAN_gap_with_the_coupling_eV": 4.44, "valence_top_at": "zone-boundary point k = (0.5, 0.5, 0)", "conduction_bottom_at": "zone-boundary point k = (0, 0.5, 0.5)", "valence_spin_splitting_meV": 0, "valence_spin_splitting_coefficient_α_eV_Å": 0, "conduction_spin_splitting_meV": 0, "conduction_spin_splitting_coefficient_α_eV_Å": 0}, "structure": {"cell": {"a": 6.117, "b": 6.242, "c": 10.578, "beta": 124.84}, "sites": [["K", "4e", 0.2369, 0.0447, 0.7487], ["Na", "2a", 0, 0, 0], ["Sb", "2d", 0.5, 0, 0.5], ["F", "4e", 0.1702, 0.2033, 0.4576], ["F", "4e", 0.2526, 0.7153, 0.4542], ["F", "4e", 0.3377, 0.0284, 0.2543]], "relaxed_in": "r²SCAN", "starting_structure": "a calculated one from the Alexandria database"}, "ground_state": {"method": "r²SCAN", "program": "dft", "energy_above_hull_meV_per_atom": 77, "magnetic_order": "none"}, "notes_on_the_results": {"notes": ["Without the coupling, neither edge is a threefold level that lies clear of the other bands, so no split-off energy is given."]}, "run_times": {"this_property": ["r²SCAN+SOC single point with band energies (20 atoms, 36 k-points, with a search for the band edges over many further k-points): 13 s on 16 vCPUs (AMD EPYC)."]}}